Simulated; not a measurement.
{"series": "A molecule parts over two of the surface's atoms (the etchant: HX; the proton's relay: none; the surface: bare cubic TaN(100), distorted; the earlier steps: 2 × HX on one N; the atoms to which its halves are drawn: Ta and NH₂)", "what_changes": "the halogen X", "about": "These values are gathered from the members' own records, and the series may have further members that aren't given here. A pair of members is compared in the methods that have both. The methods disagree on it if two put it in opposite orders, each by more than any stated margin, and it's otherwise too close to tell if one is within that margin. Signs are counted likewise. A percentage is null where the mean size is within the margin. Agreement between methods doesn't show that they're right.", "quantities": [{"quantity": "the largest rise on the whole way from the reactants to the products, any desorption included, in eV", "methods_and_checks": ["Plane-wave PAW DFT on slabs in the DFT code, with no zero-point terms. A learned potential proposed the structures, r²SCAN+rVV10 converged them, and any other method is a single point on those. This sort of step hasn't been checked against measurements. Where 17 saddles from the same search were set against experiments, mostly for small molecules on silicon and metals, r²SCAN+rVV10's energy from the gas was off by 0.38 eV on average (70% of their mean size), and too low in 16. In a related check of 14 measured bonds of H, O, Cl and I atoms to metals, r²SCAN+rVV10 overbound by a mean 12% (28% in the four with a halogen), where RPBE erred by 5%. RPBE has no dispersion term, so can put a state that dispersion binds, as it does a large adsorbed molecule, far too high. The methods' agreement is therefore also counted without it."], "members": [{"member": "F", "note": "Its own record lists a doubt.", "r²SCAN+rVV10": 1.96, "rev-vdW-DF2": 1.85, "RPBE": 1.22}, {"member": "Br", "note": "No saddle was found. Its own record lists a doubt. Its path starts with one bond already parted, for which no saddle was located.", "r²SCAN+rVV10": 2.0, "rev-vdW-DF2": 1.84, "RPBE": 1.19}], "agreement": {"margin": 0.03, "all methods but RPBE": {"on_each_member's_sign": {"agree": 2, "disagree": 0}, "on_each_pair's_order": {"agree": 0, "disagree": 0, "too_close_to_tell": 1}}, "all methods": {"on_each_member's_sign": {"agree": 2, "disagree": 0}, "on_each_pair's_order": {"agree": 0, "disagree": 0, "too_close_to_tell": 1}}, "rev-vdW-DF2 against r²SCAN+rVV10": {"on_each_member's_sign": {"agree": 2, "disagree": 0}, "on_each_pair's_order": {"agree": 0, "disagree": 0, "too_close_to_tell": 1}, "mean_difference": -0.135, "mean_absolute_difference_as_percent_of_the_mean_size": 6.8, "mean_absolute_difference_in_changes_between_members_as_percent_of_their_mean_size": 125.0}, "RPBE against r²SCAN+rVV10": {"on_each_member's_sign": {"agree": 2, "disagree": 0}, "on_each_pair's_order": {"agree": 0, "disagree": 0, "too_close_to_tell": 1}, "mean_difference": -0.775, "mean_absolute_difference_as_percent_of_the_mean_size": 39.1, "mean_absolute_difference_in_changes_between_members_as_percent_of_their_mean_size": 175.0}}}, {"quantity": "the reaction energy, in eV", "methods_and_checks": ["Plane-wave PAW DFT on slabs in the DFT code, with no zero-point terms. A learned potential proposed the structures, r²SCAN+rVV10 converged them, and any other method is a single point on those. This sort of step hasn't been checked against measurements. Where 17 saddles from the same search were set against experiments, mostly for small molecules on silicon and metals, r²SCAN+rVV10's energy from the gas was off by 0.38 eV on average (70% of their mean size), and too low in 16. In a related check of 14 measured bonds of H, O, Cl and I atoms to metals, r²SCAN+rVV10 overbound by a mean 12% (28% in the four with a halogen), where RPBE erred by 5%. RPBE has no dispersion term, so can put a state that dispersion binds, as it does a large adsorbed molecule, far too high. The methods' agreement is therefore also counted without it."], "members": [{"member": "F", "note": "Its own record lists a doubt. It's to the lowest product found, which is at another bond or site than the path. The path's own is -0.47 eV in r²SCAN+rVV10, from a higher form of the surface. This value counts from a form of the surface 0.16 eV below the prepared one in r²SCAN+rVV10.", "r²SCAN+rVV10": -0.43, "rev-vdW-DF2": -0.29, "RPBE": -0.67}, {"member": "Br", "note": "Its own record lists a doubt. It's to the lowest product found. The path's own is -0.55 eV in r²SCAN+rVV10. The lowest product also has Ta66–Br99 formed, and Ta70–Br99 parted, which its energy includes.", "r²SCAN+rVV10": -0.7, "rev-vdW-DF2": -0.72, "RPBE": -0.77}], "agreement": {"margin": 0.03, "all methods but RPBE": {"on_each_member's_sign": {"agree": 2, "disagree": 0}, "on_each_pair's_order": {"agree": 1, "disagree": 0}}, "all methods": {"on_each_member's_sign": {"agree": 2, "disagree": 0}, "on_each_pair's_order": {"agree": 1, "disagree": 0}}, "rev-vdW-DF2 against r²SCAN+rVV10": {"on_each_member's_sign": {"agree": 2, "disagree": 0}, "on_each_pair's_order": {"agree": 1, "disagree": 0}, "mean_difference": 0.06, "mean_absolute_difference_as_percent_of_the_mean_size": 14.2, "mean_absolute_difference_in_changes_between_members_as_percent_of_their_mean_size": 59.3}, "RPBE against r²SCAN+rVV10": {"on_each_member's_sign": {"agree": 2, "disagree": 0}, "on_each_pair's_order": {"agree": 1, "disagree": 0}, "mean_difference": -0.155, "mean_absolute_difference_as_percent_of_the_mean_size": 27.4, "mean_absolute_difference_in_changes_between_members_as_percent_of_their_mean_size": 63.0}}}]}